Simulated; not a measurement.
{"formula": "Bi2MoO6", "space_group": "P4_2/mnm", "property": "band gap", "method": {"name": "HSE06, without phonons or spin–orbit coupling, but for the values that name the coupling", "program": "dft", "known_error": "In our tests on 56 compounds of Tl, Pb or Bi, HSE06 without spin–orbit coupling missed the measured gap by 0.5 eV on average, and was usually too wide."}, "notes": ["The change that spin–orbit coupling makes to the gap is from HSE06 made self-consistent with it.", "In our tests on 16 gaps under 4 eV, HSE06 with the coupling was 0.2 eV narrower than measured on average, and it can be 1 eV narrower in an ionic crystal."], "caution": "The crystal's structure or ground state is in some doubt; see the notes after the results.", "structure": {"cell": {"a": 5.029, "c": 10.301}, "sites": [["Bi", "4e", 0, 0, 0.3359], ["Mo", "2a", 0, 0, 0], ["O", "4f", 0.2757, 0.2757, 0], ["O", "8j", 0.3189, 0.3189, 0.3623]], "relaxed_in": "r²SCAN", "starting_structure": "a calculated one from the Alexandria database"}, "values": {"band_gap_eV": 1.6, "gap_type": "indirect", "valence_top_at": "Γ", "conduction_bottom_at": "M", "least_direct_gap_eV": 1.8, "least_direct_gap_at": "Γ", "band_gap_with_spin_orbit_eV": 1.41, "least_direct_gap_with_spin_orbit_eV": 1.59}, "measured": ["Measured on Bi2MoO6 (orthorhombic gamma (Aurivillius), Pca21): band gap 2.64 eV (powder, UV-visible diffuse reflectance).", "Measured on Bi2MoO6 (Pca21): band gap 2.7 eV (direct, approximate).", "Measured on Bi2MoO6 (Pca21): band gap 2.7 eV (approximate value)."], "ground_state": {"method": "r²SCAN", "program": "dft", "energy_above_hull_meV_per_atom": 152, "band_gap_eV": 1.05, "band_gap_with_spin_orbit_eV": 0.9, "magnetic_order": "none"}, "notes_on_the_results": {"notes": ["The remaining notes are on the crystal's structure and ground state.", "The crystal lies 152 meV per atom above another structure of this formula, a measured one (COD 9011351) in space group Pca2_1."]}, "run_times": {"this_property": ["HSE06 single point with band energies (18 atoms, 64 k-points, bands at 3 k-points): 28 s on 16 vCPUs (AMD EPYC).", "HSE06 single point (18 atoms, 16 k-points): 9 s on 16 vCPUs (AMD EPYC).", "HSE06+SOC single point (18 atoms, 16 k-points): 52 s on 16 vCPUs (AMD EPYC).", "Together these used 24 vCPU-minutes."]}}